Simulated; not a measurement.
{"formula": "MgSeO4", "space_group": "Cmcm", "property": "point defect", "of": {"defect": "interstitial Li"}, "method": {"name": "r²SCAN supercell at one k-point, searched from several starting structures in PBEsol, corrected for its size, and set against HSE06's band edges", "program": "VASP 6.6.1, with our DFT code for the band edges and the permittivity, and pydefect 0.10.1 for the correction", "known_error": "This sort of defect wasn't checked systematically, but donors' levels deeper than 0.1 eV were 0.4 eV from measured ones on average, and anion vacancies' 0.6 eV; formation energies were 0.5 eV off for Schottky and Frenkel pairs, nearly all in halides, and a like calculation of neutral oxygen vacancies was 0.8 eV off."}, "notes": ["Charges from +1 to −1 were calculated, in a supercell of 96 atoms whose images lie 10.9 Å apart. There, at one mean-value k-point, away from Γ, VASP relaxed eight defect structures with PBEsol, and then, with r²SCAN, the best at each charge that the defect held. A relaxation stops, often at its first step in the second functional, once it is predicted to gain under 4 meV more in the first or 8 meV in the second, and that gain is counted. One that runs out of steps may have up to 50 meV left. The size correction (after Kumagai and Oba) uses a static permittivity of 5.5 to 9.4 by axis.", "Only its likeliest places were calculated, so a lower one may have been missed. Only the nearest neighbours are listed, so longer bonds may be left out. HSE06 often makes so wide a gap too narrow, by a few tenths of an eV or, in the widest, by over 2 eV, so levels may lie further from one edge or both than is given, and one just inside the true gap may be missed. The edges' error also passes into the formation energies of charged states, and of those with a shallow or localised carrier.", "The remaining notes are on the crystal's structure and ground state.", "The gap in r²SCAN is typically 20 to 30% too narrow, by our tests."], "caution": "Some of these results are doubtful; see the notes after them.", "structure": {"cell": {"a": 5.441, "b": 8.197, "c": 6.504}, "sites": [["Mg", "4a", 0, 0, 0], ["Se", "4c", 0, 0.3517, 0.25], ["O", "8f", 0, 0.2444, 0.0406], ["O", "8g", 0.2472, 0.4717, 0.25]], "relaxed_in": "r²SCAN", "starting_structure": "a calculated one from the Materials Project"}, "values": {"host_band_gap_eV": 5.34, "stable_charges": [1], "further_charges_may_be_stable": true, "transition_levels": [], "formation_energy_with_fermi_level_at_valence_band_top_eV": {"+1": -2.16}, "formation_energy_with_fermi_level_in_mid_gap_eV": 0.51, "growth_for_these_energies": {"chemical_potentials_from_elements_at_0_K_eV": {"Li": -3.54}, "in_equilibrium_with": ["solid MgSeO₃ (structure by analogy)", "solid MgO from the Materials Project", "solid Li₂SeO₄ from the Materials Project"]}}, "ground_state": {"method": "r²SCAN", "program": "our DFT code", "energy_above_hull_meV_per_atom": 0, "magnetic_order": "none"}, "notes_on_the_results": {"notes": ["Aligned by the mean electrostatic potential, HSE06's valence-band top lies 0.88 eV below r²SCAN's, and its conduction-band bottom 0.48 eV above r²SCAN's, whose gap is 3.99 eV with the supercell's settings. Unless it is said below, a deep level stays put while those edges move, so its depth changes by that edge's shift.", "At a charge of +1, it has 4 O at 1.96 to 2.10 Å. At a charge of −1, it has 4 O at 1.89 to 2.05 Å, and one O atom has moved 1.2 Å off its site.", "By these energies the crystal can't form from O₂ at 1000 K and 1 bar (−1.10 eV for O), so the growth that needs the least of that gas is taken, whether or not it is the best. From its element at 0 K, whatever else that would form, it costs 3.54 eV less.", "The following capture's numbers are only for information, and aren't settled, since the energy of one of its two charges isn't. At a charge of −1 the defect can capture a hole from the valence-band top, which frees 3.79 eV. The atoms then move, by 6.1 amu^½ Å in mass-weighted distance, and give 2.17 eV to phonons, so the emission peaks at 1.62 eV. Of that relaxation, 0.34 eV is the correction for the cell's size, mostly for the ions' polarisation beyond it. The motion and its forces are only those within the cell. By the forces that set off that motion, the phonons' mean energy is 29 meV, and so the Huang–Rhys factor is 75. That makes the band 0.59 eV wide at half its height in the cold, and 0.83 eV at 300 K. The two states' parabolas cross 0.30 eV up, which is the classical barrier to capture without light. Any error in HSE06's gap passes into these energies. This capture is at the level (0/−1), 3.79 eV above the valence-band top and 1.56 eV below the conduction-band bottom. That isn't among the levels above, since the state at a charge of 0 misses being stable by 0.21 eV where it comes nearest. In that state, with one unpaired electron and 77% of the atoms' spin on two O and one Se, it has 4 O at 1.89 to 2.02 Å.", "At a charge of −1 the defect has more electrons than its kind usually holds. The extra electrons may be trapped on the host's atoms beside it, and no run shows whether they would be lower if trapped far away.", "At a charge of −1, but for the move of the conduction-band bottom to HSE06's, electrons are bound hardly more deeply than in the perfect crystal, if at all, and may lie on the host. So that charge isn't counted. Whether a charge more negative than +1 is stable isn't known, since that turns on an energy that this method can't give.", "These numbers aren't settled, and are only for information. With the Fermi level at the valence-band top, the formation energy came out at 2.05 eV at a charge of 0 and 5.84 eV at −1. Counted from the valence-band top, the runs put the level (+1/−1) at 4.00 eV.", "With the Fermi level less than 2.16 eV above the valence-band top its energy is below zero, so it would form until it had pushed the Fermi level back."]}, "run_times": {"this_property": ["Our DFT code, r²SCAN single point (12 atoms, 60 k-points): 7 s on 4 vCPUs (AMD EPYC).", "Our DFT code, HSE06 single point with band energies (12 atoms, 45 k-points, bands at 2 k-points): 25 s on 16 vCPUs (AMD EPYC).", "Our DFT code, r²SCAN single point with band energies (12 atoms, 180 k-points, bands at 4 k-points): 11 s on 4 vCPUs (AMD EPYC).", "Our DFT code, r²SCAN DFPT Γ-point phonons, permittivity and Born charges with their ground state (12 atoms, 60 k-points, further k-points of its own for the field's response): 22 s on 16 vCPUs (AMD EPYC).", "pydefect, finite-size charge corrections, 9 runs: 1 to 3 s each on 4 vCPUs (AMD EPYC), summing to 23 s.", "Its runs, timed or not, include those on the perfect crystal, and any on an element, but not those behind its hull of competing phases."]}}